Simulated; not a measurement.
{"formula": "CaMgRhIn3", "space_group": "Pmma", "property": "electric field gradients and quadrupole couplings", "method": {"name": "r²SCAN", "program": "dft", "known_error": "In our tests on 74 crystals, 83 quadrupole couplings of various elements lay typically 10% from the measured ones, and within 25% four times in five, though small ones can be far off."}, "notes": ["The gradients are for atoms at rest. Vzz is the tensor's principal value of largest size. A coupling is the size of eQVzz/h, for the isotope's tabulated quadrupole moment Q (Stone, IAEA, INDC(NDS)-0833, 2021). A site's number counts its element's sites in the structure's order.", "Spin–orbit coupling is left out, which can move the gradients at and beside In. In our tests it moved some heavy elements' by next to nothing, and Bi's in Bi₂Se₃ by over half."], "caution": "Some of these results are doubtful; see the notes after them.", "values": {"sites": {"Ca": {"Vzz_1e21_V_per_m2": -2.41, "asymmetry": 0.38, "isotope": "43Ca", "quadrupole_coupling_size_MHz": 2.37, "highest_NQR_line_MHz": 0.501}, "Mg": {"Vzz_1e21_V_per_m2": -3.43, "asymmetry": 0.08, "isotope": "25Mg", "quadrupole_coupling_size_MHz": 16.5, "highest_NQR_line_MHz": 4.94}, "Rh": {"Vzz_1e21_V_per_m2": 6.35, "asymmetry": 0.23}, "In1": {"Vzz_1e21_V_per_m2": -5.3, "asymmetry": 0.9, "Vzz_axis": "along b", "isotope": "115In", "quadrupole_coupling_size_MHz": 99.0, "highest_NQR_line_MHz": 15.4}, "In2": {"Vzz_1e21_V_per_m2": 6.28, "asymmetry": 0.16, "Vzz_axis": "at 87° to its shortest bond (to Rh)", "isotope": "115In", "quadrupole_coupling_size_MHz": 117, "highest_NQR_line_MHz": 19.5}}}, "structure": {"cell": {"a": 8.848, "b": 4.008, "c": 7.545}, "sites": [["Ca", "2e", 0.25, 0, 0.4039], ["Mg", "2a", 0, 0, 0], ["Rh", "2e", 0.25, 0, 0.8075], ["In", "2f", 0.25, 0.5, 0.0619], ["In", "4j", 0.0575, 0.5, 0.6917]], "relaxed_in": "r²SCAN", "starting_structure": "a guess, made by putting other elements into another crystal's structure, and relaxing or resizing it with learned potentials"}, "ground_state": {"method": "r²SCAN", "program": "dft", "energy_above_hull_meV_per_atom": 5, "magnetic_order": "none"}, "notes_on_the_results": {"notes": ["By Löwdin's projections, In1's p orbital along the axis of Vzz holds 0.91 electrons, and the two across it 0.80 each on average; In2's p orbital along the axis of Vzz holds 0.77 electrons, and the two across it 0.78 each on average. These counts move charge from anions to cations, so they compare only between sites with like neighbours, and to about 0.03 electron. In our tests an imbalance of under 0.2 electron followed the gradient poorly.", "At Ca, Mg and Rh, a coarser mesh of k-points may change the gradient by up to a quarter, or by 0.04 × 10²¹ V/m² where it is small.", "Where the asymmetry is near 1, Vzz's sign and axis say little."]}, "run_times": {"this_property": ["r²SCAN single point with electric field gradients, 2 runs (12 atoms): 12 s (360 k-points) and 17 s (660 k-points) on 16 vCPUs (AMD EPYC).", "r²SCAN single point (12 atoms, 360 k-points): 14 s on 16 vCPUs (AMD EPYC).", "Together these used 11 vCPU-minutes."]}}